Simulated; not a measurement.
{"formula": "SnSi2S6", "space_group": "C2/c", "property": "band gap", "method": {"name": "HSE06, without phonons or spin–orbit coupling, but for the values that name the coupling", "program": "dft", "known_error": "In our tests on 150 semiconductors to which it gave 1 to 4 eV, HSE06 missed the measured gap by 0.3 eV on average, and was up to about 1 eV too narrow in ionic ones."}, "notes": ["HSE06's band edges were sought on its k-mesh, at points where the ground state's bands lie at or near their edges, and where its own levels pointed to a narrower gap. So a place that symmetry doesn't fix is usually taken from those bands, and is only rough.", "The change that spin–orbit coupling makes to the gap is from HSE06 made self-consistent with it.", "Coordinates of k are in the reciprocal axes of the conventional cell."], "values": {"band_gap_eV": 2.72, "gap_type": "indirect", "valence_top_at": "zone-boundary point k = (0, 1, 0)", "conduction_bottom_at": "Γ", "least_direct_gap_eV": 2.95, "least_direct_gap_at": "near k = (0.35, 0, −0.32)", "band_gap_with_spin_orbit_eV": 2.73, "least_direct_gap_with_spin_orbit_eV": 2.95}, "structure": {"cell": {"a": 12.803, "b": 12.849, "c": 5.873, "beta": 116.48}, "sites": [["Sn", "4e", 0, 0.2083, 0.25], ["Si", "8f", 0.2139, 0.4216, 0.3216], ["S", "8f", 0.1083, 0.0889, 0.6005], ["S", "8f", 0.1281, 0.2883, 0.1004], ["S", "8f", 0.1582, 0.4342, 0.6126]], "relaxed_in": "r²SCAN", "starting_structure": "a calculated one from the Alexandria database"}, "ground_state": {"method": "r²SCAN", "program": "dft", "energy_above_hull_meV_per_atom": 71, "band_gap_eV": 2.03, "band_gap_with_spin_orbit_eV": 2.04, "magnetic_order": "none"}, "run_times": {"this_property": ["HSE06 single point with band energies, 2 runs (18 atoms): 13 s (12 k-points, bands at 1 k-point) and 20 s (24 k-points, bands at 2 k-points) on 16 vCPUs (AMD EPYC).", "HSE06+SOC single point with band energies (18 atoms, 12 k-points, bands at 1 k-point): 45 s on 16 vCPUs (AMD EPYC).", "Together these used 21 vCPU-minutes."]}}